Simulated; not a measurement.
{"step": "Ni(Me-amd)2* → Ni(Me-amd)* + Me-amd*", "abbreviations": {"Me-amd": "N,N'-dimethylacetamidinate, C4H9N2"}, "face": "NiSi(010)", "about": "Part of a network of reactions for the thermal atomic layer deposition of NiSi on itself. The slab was cut from the crystal at rev-vdW-DF2's lattice (a = 5.156, b = 3.364, c = 5.600 Å), and is 6.7 Å thick, with its lowest 40% of atoms held and Ni and Si outermost. In rev-vdW-DF2 its surface energy is 16% above that of the lowest face that was tried, (111), at chemical potentials midway between those of the film's equilibria with its two neighbouring solids. In rev-vdW-DF2's tests of this slab with Cl, CO and an adatom, a finer k-mesh than the energies' moved an energy of adsorption by up to 0.01 eV (0.9%), a wider cell (where the site was the same) by 0.05 eV (3.9%), and more held layers by 0.03 eV (2.3%), where the percentages are of those energies' mean size. Large adsorbates in the wide cell also shift the top atoms sideways, by up to 0.5 Å, which those tests don't cover. ", "method": "Plane-wave PAW DFT in our DFT code. rev-vdW-DF2 made the structures and vibrations, from starts that learned potentials proposed, and r²SCAN+rVV10, optB88-vdW and RPBE are single points on those structures. optB88-vdW is close kin to rev-vdW-DF2, so their agreement shows little, and RPBE has no dispersion, so it binds large fragments too weakly. A star marks what is adsorbed. Each fragment is alone in its cell on a clean face, where a film that grows is crowded and rough. Energies are electronic, with no zero-point energy unless they say so. The slab is Ni60Si60, with its lowest 48 atoms held, in a cell of 1.73 nm² by 25 Å, with a dipole correction. Its k-mesh is 2×2 shifted for structures and 3×3 shifted for energies, which are extrapolated from a Gaussian smearing of 0.2 eV. Each energy had a search for lower electronic states. rev-vdW-DF2's also tested for a magnet, and the other methods have spin only where it found one. Wavenumbers are with the slab held still, so by the reduced mass the stretch of a bond to one of its atoms is too low, by up to about half where that atom is much the lighter. Reactants and products are each at their lowest found, and apart, from runs that aren't among those timed here. For a metal complex that any cycle doses, a whole silane, H2, O2, O3 and N2O, that is only among the forms in which it lands from the gas. Free molecules and solids were relaxed in rev-vdW-DF2 too, in cells and meshes of their own, and each method has one cutoff for them and the slab. Atoms count as bonded within 1.22 times the sum of their covalent radii plus 0.1 Å, and hollows of different stacking aren't told apart.", "search": "The learned potential PET-MAD began 64 scans, and refined the lowest. Another learned potential climbed from 32 copies of the lowest tops. DFT tried 4 of the lowest paths, and a lower one may exist. Moves between sites and conformers are taken to be faster than the step. One calculator jumped between all these structures, which is the likely cause of any warning on its trajectory's energy.", "known_errors": ["Against 15 barriers of small molecules on Ru, Rh, Ir and NiAl, derived from measurements (three are those of functionals that match molecular beams, one of them RPBE), the mean absolute error was 0.41 eV (46% of the mean size) in rev-vdW-DF2, 0.50 (55%) in r²SCAN+rVV10, 0.35 (39%) in optB88-vdW and 0.16 (18%) in RPBE. On average rev-vdW-DF2 put the 7 from the gas 0.56 eV (77%) too low, the 5 splittings on the surface 0.29 eV (31%) too low and the 3 recombinations 0.28 eV (22%) too high. In rev-vdW-DF2, 29 differences between them of over 0.2 eV (0.87 on average) were 58% off, and 86% had the right sign. So rev-vdW-DF2 missed our pass mark (0.2 eV and 25%, with differences under 50% off and 85% right in sign). RPBE met it. Trends between faces are barely tested. No measured case had a halogen, a precursor or a large ligand, or was on Mo or a silicide.", "In all 26 whole reactions that were checked against tabulated enthalpies (of metal halides, carbonyls and RuO₄), all four methods put the way from the gaseous precursor to the film too far uphill, by a mean 1.6 to 1.9 eV a molecule (47% to 57% of the mean size). Their spread doesn't show this error, and how it's shared among the steps is unknown.", "A random 162 steps were searched again on PET-MAD alone, about three times as hard and from another seed. In rev-vdW-DF2 its top was over 0.1 eV lower (about 14% of a typical barrier) in 24, and that much higher in 11. Only 10 of the lower ones were converged saddles that lead to the products, and those were at most 0.5 eV lower.", "As a test of the program alone, VASP made r²SCAN+rVV10 single points on the same structures for 1099 steps of smaller fragments without spin. Its barriers differed from our DFT code's by a mean 0.004 eV (0.6% of their mean size), and by at most 0.03."], "outcome": "On the lowest proposed path DFT found no saddle, and its start relaxed straight to the products. The top is no stationary point: DFT relaxed it with its reacting coordinates held where PET-MAD's path was highest, and with springs on any other bond within the adsorbate that was about to part.", "reaction_energy_eV": {"rev-vdW-DF2": -1.27, "r²SCAN+rVV10": -1.49, "optB88-vdW": -1.31, "signs": "agree"}, "in_rev-vdW-DF2": {"apart": {"Ni(Me-amd)2*": "Ni to 2 Ni and 3 Si; N to 1 Si (×2); N to 1 Ni", "Ni(Me-amd)*": "Ni to 4 Ni and 3 Si; N to 1 Si; N to 1 Ni", "Me-amd*": "N to 1 Si (×2)"}, "along_the_path": {"top": {"eV_against_the_top_on_the_structures_mesh": 0.0, "parting_Ni1–N12_Å": 2.08, "bonded": "Ni to 3 Ni and 3 Si; N to 1 Si (×2); N to 1 Ni (×2)"}, "after": {"eV_against_the_top_on_the_structures_mesh": -0.27, "parting_Ni1–N12_Å": 2.91, "bonded": "Ni to 3 Ni and 3 Si; N to 1 Si (×2); N to 1 Ni (×2)"}}, "at_the_top": {"bonds_to_the_slab_Å": {"Ni1–Si(s)": [2.23, 2.29, 2.38], "Ni1–Ni(s)": [2.42, 2.54, 2.58], "N6–Si(s)": [1.84], "N12–Ni(s)": [2.1], "N21–Si(s)": [1.95], "N27–Ni(s)": [1.98]}, "own_bonds_Å": {"C2–N6": 1.46, "N6–C7": 1.34, "C7–C8": 1.5, "Ni1–N12": 2.08, "C7–N12": 1.35, "N12–C13": 1.48, "C17–N21": 1.46, "N21–C22": 1.39, "C22–C23": 1.5, "C22–N27": 1.31, "N27–C28": 1.46}, "bader_charge_e": -1.48, "bader_charges_e": {"Ni1": -0.14, "C2": 0.32, "N6": -1.4, "C7": 0.97, "C8": 0.01, "N12": -1.09, "C13": 0.31, "C17": 0.32, "N21": -1.31, "C22": 0.99, "C23": 0.02, "N27": -1.13, "C28": 0.33}, "work_function_eV": {"clean": 5.02, "with_it": 3.36}, "d_band_centre_of_the_bonded_atoms_when_clean_eV": -2.02, "largest_move_of_a_slab_atom_Å": 0.59, "wavenumbers_cm-1": "35 68 89 96 102 105 111 120 145 157 166 174 189 196 203 209 222 226 233 251 261 278 283 326 327 351 364 394 414 525 527 547 552 595 614 795 813 947 952 995 1001 1017 1026 1074 1082 1090 1092 1108 1110 1126 1132 1154 1155 1304 1340 1351 1362 1364 1382 1397 1403 1409 1412 1413 1425 1427 1428 1434 1435 1443 1446 1453 1456 1478 1564 2897 2899 2903 2919 2936 2936 2962 2962 2965 2979 2982 2991 2994 3003 3009 3012 3060 3070", "structure_Å": "Ni1 0.00 0.00 0.53; C2 2.85 3.37 2.44; H3 3.65 3.07 3.13; H4 2.13 4.01 2.97; H5 3.31 3.96 1.64; N6 2.21 2.20 1.84; C7 1.81 1.17 2.60; C8 1.85 1.30 4.10; H9 1.83 2.34 4.42; H10 2.77 0.84 4.49; H11 1.01 0.77 4.56; N12 1.45 0.00 2.02; C13 1.28 -1.14 2.93; H14 0.38 -1.04 3.57; H15 2.16 -1.29 3.57; H16 1.14 -2.05 2.32; C17 -0.60 3.70 2.47; H18 0.14 3.95 1.70; H19 -0.10 3.12 3.26; H20 -0.98 4.65 2.89; N21 -1.69 2.95 1.83; C22 -2.66 2.40 2.66; C23 -2.62 2.71 4.13; H24 -3.55 2.43 4.62; H25 -2.44 3.77 4.30; H26 -1.79 2.15 4.61; N27 -3.55 1.63 2.10; C28 -4.56 0.96 2.92; H29 -5.31 1.67 3.30; H30 -5.08 0.22 2.30; H31 -4.11 0.43 3.77; Si(s) 0.70 -0.78 -1.51; Ni(s) -1.71 0.03 -1.40; Ni(s) 0.46 1.57 -1.41; Si(s) -1.41 1.88 0.22; Si(s) -1.24 -1.81 0.12; Ni(s) 2.36 -0.39 0.17; Si(s) 2.33 1.91 0.03; Ni(s) -3.70 1.65 0.13"}}, "notes": ["Whatever has over nine atoms other than H is in a wider cell than the rest. Each energy is taken against its own cell's clean slab.", "In rev-vdW-DF2, r²SCAN+rVV10, optB88-vdW, RPBE the top lies below the reactants or the products, so the barrier is at least the rise to the higher of those."], "doubts": ["Some of these results are doubtful; see the notes after them."], "notes_on_the_results": {"doubts": ["Ni(Me-amd)2* moves distant atoms of the slab by up to 0.48 Å, so its energy may include a change of the face itself.", "The top moves distant atoms of the slab by up to 0.48 Å, so its energy may include a change of the face itself."]}, "run_times": ["a search for a fragment's poses with the learned potential PET-MAD (151 atoms): 3,992 s on 16 vCPUs (Intel Xeon).", "a search for a step's saddles with the learned potential PET-MAD (151 atoms): 5,254 s on 16 vCPUs (AMD EPYC).", "rev-vdW-DF2 search for a saddle and its ends in our DFT code, with the learned potential PET-MAD choosing the steps, 2 runs (151 atoms): 4,807 to 9,544 s each on 16 vCPUs (Intel Xeon).", "rev-vdW-DF2 relaxation of a slab in our DFT code (120 atoms): 128 s on 16 vCPUs (Intel Xeon).", "rev-vdW-DF2 single point on a slab in our DFT code, with a search for lower electronic states, 3 runs (120 to 151 atoms): 95 to 746 s each on 16 vCPUs (AMD EPYC, Intel Xeon).", "r²SCAN+rVV10 single point on a slab in our DFT code, with a search for lower electronic states, 2 runs (120 to 151 atoms): 407 to 472 s each on 16 vCPUs (Intel Xeon).", "optB88-vdW single point on a slab in our DFT code, with a search for lower electronic states, 2 runs (120 to 151 atoms): 124 to 130 s each on 16 vCPUs (AMD EPYC).", "RPBE single point on a slab in our DFT code, with a search for lower electronic states, 2 runs (120 to 151 atoms): 83 to 119 s each on 16 vCPUs (AMD EPYC, Intel Xeon).", "searches for saddles and their ends with a learned potential, and not DFT (151 atoms): 58 s on one shared H100.", "rev-vdW-DF2 force constants of an adsorbate by finite differences in our DFT code, 6 runs (151 atoms): 1,020 to 3,752 s each on 16 vCPUs (AMD EPYC, Intel Xeon)."]}